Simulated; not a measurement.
{"formula": "Rb3PO4·7H2O", "space_group": "P2_1", "property": "relaxed structure and formation energy", "method": {"name": "r²SCAN", "program": "dft", "known_error": "On oxides and halides in our tests, it missed measured formation enthalpies by 0.07 eV per atom and volumes by 1% on average. Its competing phases and elements may have used any of our builds. Put on one zero, their energies agreed within 0.13 meV per atom in nine of ten, but about one magnetic run in fifty ended in another state."}, "notes": ["A learned potential took the relaxation's first steps, and DFT finished it. No distortion of lower symmetry was looked for, except any that an order of spins or orbitals brings, so the crystal may be unstable against one.", "The hull is built from a list of measured and predicted phases of these elements, in the same method. Most of those were relaxed by a learned potential and then loosely by DFT, which in a few left the potential's cell as it was.", "The formation energy leaves out zero-point energy, which matters with so much hydrogen.", "A label such as Rb1 counts that element's sites, in the structure's order.", "The formation energy is relative to bcc Rb, H₂ molecules, black P (measured enthalpies usually start from red P or else from white P, which lies higher) and O₂ molecules.", "Our list of phases has no other structure of this formula, so none was compared.", "The gap in r²SCAN is typically 20 to 30% too narrow, by our tests."], "structure": {"cell": {"a": 8.012, "b": 9.461, "c": 8.67, "beta": 108.74}, "sites": [["Rb", "2a", 0.0175, 0, 0.3064], ["Rb", "2a", 0.0711, 0.1255, 0.762], ["Rb", "2a", 0.3545, 0.5977, 0.1278], ["H", "2a", 0.0319, 0.3267, 0.411], ["H", "2a", 0.0725, 0.7893, 0.9296], ["H", "2a", 0.1183, 0.2188, 0.1358], ["H", "2a", 0.1662, 0.7741, 0.6139], ["H", "2a", 0.269, 0.3425, 0.3598], ["H", "2a", 0.298, 0.4665, 0.4879], ["H", "2a", 0.3329, 0.8467, 0.8598], ["H", "2a", 0.3357, 0.9665, 0.9911], ["H", "2a", 0.3444, 0.0988, 0.5039], ["H", "2a", 0.3585, 0.2926, 0.951], ["H", "2a", 0.3582, 0.7878, 0.4679], ["H", "2a", 0.3683, 0.4101, 0.8185], ["H", "2a", 0.365, 0.9616, 0.6131], ["H", "2a", 0.4092, 0.8816, 0.3419], ["P", "2a", 0.4731, 0.1503, 0.2466], ["O", "2a", 0.0026, 0.2152, 0.0504], ["O", "2a", 0.0414, 0.7654, 0.5468], ["O", "2a", 0.2172, 0.4327, 0.382], ["O", "2a", 0.2741, 0.8804, 0.9369], ["O", "2a", 0.2968, 0.3722, 0.8825], ["O", "2a", 0.3127, 0.1795, 0.3055], ["O", "2a", 0.3221, 0.8114, 0.3523], ["O", "2a", 0.3269, 0.06, 0.6028], ["O", "2a", 0.3954, 0.7762, 0.6991], ["O", "2a", 0.4116, 0.1369, 0.0592], ["O", "2a", 0.4377, 0.5105, 0.6773]], "relaxed_in": "r²SCAN", "before_relaxation": {"source": "a guess, made by putting other elements into another crystal's structure, and relaxing or resizing it with learned potentials", "space_group": "P2_1", "cell": {"a": 8.032, "b": 9.556, "c": 8.653, "beta": 108.71}, "sites": [["Rb", "2a", 0.0157, 0, 0.3135], ["Rb", "2a", 0.0683, 0.1271, 0.7627], ["Rb", "2a", 0.3532, 0.6009, 0.1244], ["H", "2a", 0.0317, 0.3247, 0.4083], ["H", "2a", 0.0634, 0.7848, 0.9261], ["H", "2a", 0.1244, 0.2116, 0.1416], ["H", "2a", 0.1654, 0.772, 0.6143], ["H", "2a", 0.2717, 0.3439, 0.3589], ["H", "2a", 0.2973, 0.4662, 0.4873], ["H", "2a", 0.3282, 0.8497, 0.8606], ["H", "2a", 0.3329, 0.968, 0.9919], ["H", "2a", 0.349, 0.0973, 0.5072], ["H", "2a", 0.3565, 0.2937, 0.9543], ["H", "2a", 0.3579, 0.7927, 0.4639], ["H", "2a", 0.3649, 0.4113, 0.8218], ["H", "2a", 0.3658, 0.9617, 0.6175], ["H", "2a", 0.4088, 0.8855, 0.3377], ["P", "2a", 0.4784, 0.1529, 0.2484], ["O", "2a", 0.006, 0.205, 0.0604], ["O", "2a", 0.0404, 0.7647, 0.5475], ["O", "2a", 0.2185, 0.4322, 0.3808], ["O", "2a", 0.2682, 0.8849, 0.9359], ["O", "2a", 0.2943, 0.3726, 0.8861], ["O", "2a", 0.3192, 0.1793, 0.3101], ["O", "2a", 0.3218, 0.8163, 0.3481], ["O", "2a", 0.3302, 0.0599, 0.6062], ["O", "2a", 0.3918, 0.7787, 0.6966], ["O", "2a", 0.4147, 0.1416, 0.0603], ["O", "2a", 0.4307, 0.5138, 0.6786]]}}, "values": {"formation_energy_eV_per_atom": -1.429, "energy_above_hull_meV_per_atom": 0, "cohesive_energy_eV_per_atom": 3.83, "band_gap_eV": 4.95, "gap_is_direct": true, "least_direct_gap_eV": 4.95, "density_g_per_cm3": 2.55, "volume_Å3_per_atom": 10.73, "magnetic_order": "none", "dimensions_of_bonding": 3, "is_polar": true, "nearest_neighbours_Å": {"H–O": 0.97, "P–O": 1.54, "Rb–O": 2.8}, "neighbours": {"Rb1": "7 O at 2.80 to 3.01 Å [1 more O at 3.70 Å]", "Rb2": "8 O at 2.86 to 3.46 Å [1 more O at 3.86 Å]", "Rb3": "7 O at 2.87 to 3.17 Å [1 more O at 3.69 Å]", "H1, H2, H3, H7, H8, H9, H11, H12, H13 and H14": "1 O at 0.97 to 0.99 Å, facing 1 O at 1.76 to 1.93 Å (O–H···O 157 to 179°)", "H4, H5, H6 and H10": "1 O at 0.99 Å, facing 1 O at 1.68 to 1.75 Å (O–H···O 165 to 175°)", "P": "4 O (1 at 1.54, 2 at 1.55 and 1 at 1.56 Å)", "O1, O2, O5 and O8": "2 H at 0.97 to 0.99 Å (108 to 110° apart) and 3 Rb at 2.80 to 3.01 Å", "O3 and O4": "2 H at 0.99 Å (106 to 108° apart) and 2 Rb at 2.89 to 3.17 Å (Rb–O–Rb 78 to 159°)", "O6": "1 P at 1.55 Å and 1 Rb at 2.91 Å", "O7": "2 H at 0.98 and 0.99 Å (105° apart) and 3 Rb (1 at 2.88, 1 at 2.95 and 1 at 3.46 Å, the nearest two 126° apart)", "O9 and O11": "1 P at 1.55 to 1.56 Å", "O10": "1 P at 1.54 Å and 2 Rb at 2.87 and 3.09 Å"}, "shortest_distances_of_other_pairs_Å": {"Rb–Rb": 3.62}, "lowest_mixture_of_other_formulas": [{"formula": "Rb2HPO4·2H2O", "space_group": "P2_1/c", "share_of_atoms": 0.483, "formation_energy_eV_per_atom": -1.716, "structure_is_from": "the Materials Project"}, {"formula": "RbOH·2H2O", "space_group": "P4mm", "share_of_atoms": 0.31, "formation_energy_eV_per_atom": -1.221, "structure_is_from": "our own calculations"}, {"formula": "H2O", "space_group": "Cmc2_1", "share_of_atoms": 0.207, "formation_energy_eV_per_atom": -1.045, "structure_is_from": "the Materials Project"}], "energy_above_that_mixture_meV_per_atom": -6}, "notes_on_the_results": {"notes": ["The relaxed crystal is itself among the listed phases, one built by analogy with a form of K₃H₁₄PO₁₁.", "No moments survive from a start with parallel spins.", "The band gap is direct, at Γ."]}, "run_times": {"relaxation_and_ground_state": ["The learned potential PET-MAD, first guess at the structure, which DFT may not use (58 atoms): 20 s on 4 vCPUs (AMD EPYC).", "r²SCAN single point, 2 runs (58 atoms): 23 s (16 k-points, spin-polarised) and 38 s (72 k-points) on 16 vCPUs (Intel Xeon).", "r²SCAN relaxation (58 atoms, 16 k-points, 7 steps): 24 s on 16 vCPUs (Intel Xeon).", "r²SCAN single point with band energies, 2 runs (58 atoms, 16 k-points): 19 s (bands at 20 k-points) and 54 s (bands at 68 k-points) on 16 vCPUs (Intel Xeon).", "Together these used 43 vCPU-minutes."]}}